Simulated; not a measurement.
{"formula": "AgGaS2", "space_group": "I-42d", "property": "the optical frequencies, with the atoms that move in each", "method": {"name": "lattice dynamics at Γ, starting from the crystal as relaxed in HSE06", "program": "our DFT code", "run_in": "HSE06", "as_run": ["Our DFT code calculated the vibrations at Γ by perturbation theory in HSE06, for the relaxed crystal. The force constants come from a coarser k-mesh than usual, and are corrected by the change that r²SCAN shows between the two."], "in_general": "The harmonic frequencies at the zone centre of the primitive cell are calculated in the ground state's own method and magnetic order, for a metal or an insulator. They leave out the longitudinal shift, anharmonicity and the rest of the zone, so they can't show that a crystal is stable. Against 15 or more crystals' measurements, r²SCAN's and HSE06's highest frequency was typically 2 or 3% off, more if soft. Our DFT code gives the force constants, or VASP the forces on displaced atoms, from which our own scripts take them. The scripts impose the crystal's symmetry and the acoustic sum rule, and find the modes."}, "notes": ["Our DFT code calculated the vibrations at Γ by perturbation theory in HSE06, for the relaxed crystal. The force constants come from a coarser k-mesh than usual, and are corrected by the change that r²SCAN shows between the two."], "structure": {"cell": {"a": 5.77, "c": 10.461}, "sites": [["Ag", "4a", 0, 0, 0], ["Ga", "4b", 0, 0, 0.5], ["S", "8d", 0.2908, 0.25, 0.125]], "relaxed_in": "HSE06", "starting_structure": "a measured one from the Crystallography Open Database"}, "values": {"lowest_optical_vibration_at_Γ_in_cm⁻¹": 41, "highest_vibration_at_Γ_without_the_longitudinal_shift_in_cm⁻¹": 361}, "notes_on_the_results": {"notes": ["Optical vibrations at Γ in cm⁻¹, each with the element that has the largest share of its kinetic energy: 41 (×2, 83% Ag), 58 (93% Ag), 66 (50% Ag), 96 (×2, 45% Ag), 158 (×2, 65% Ga), 192 (75% Ga), 204 (81% S), 214 (×2, 86% S), 238 (100% S), 288 (100% S), 315 (×2, 59% S), 327 (79% S), 358 (82% S), 360 (×2, 83% S), 361 (100% S). In a polar crystal these are the transverse frequencies.", "Each element's frequency in cm⁻¹, if one of its atoms moved in every primitive cell, all in step, with the other atoms held, as a root mean square over sites and directions: Ag 82, Ga 204 and S 278. The root mean square of all the frequencies at Γ, with the three acoustic ones as zero, is 225 cm⁻¹."]}, "run_times": {"this_calculation": ["Our DFT code, HSE06 DFPT Γ-point phonons with their ground state (8 atoms, 32 k-points): 7.3 min on 16 vCPUs (Intel Xeon).", "Our DFT code, r²SCAN DFPT Γ-point phonons with their ground state (8 atoms, 32 k-points): 5.2 min on 4 vCPUs (Intel Xeon).", "Our DFT code, r²SCAN DFPT Γ-point phonons with their ground state (8 atoms, 5×5×5 k-mesh): 3.8 min on 16 vCPUs (Intel Xeon).", "Together these used 3.3 vCPU-hours."]}}